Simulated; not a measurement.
{"formula": "Ca3Al3NbSi2O14", "space_group": "P321", "property": "point defect", "of": {"defect": "Si vacancy"}, "method": {"name": "HSE06 supercell at one k-point, with the atoms held where r²SCAN left them after a search in PBEsol, and corrected for its size", "program": "VASP 6.6.1, with our DFT code for the band gap and the permittivities, and pydefect 0.10.1 for the correction"}, "notes": ["Charges from +4 to −4 were calculated, in a supercell of 69 atoms whose images lie 9.4 Å apart. There, at one mean-value k-point, away from Γ, VASP relaxed 62 defect structures with PBEsol, and then, with r²SCAN, the best at each charge that the defect held. A relaxation stops, often at its first step in the second functional, once it is predicted to gain under 4 meV more in the first or 8 meV in the second, and that gain is counted. One that runs out of steps may have up to 50 meV left. The size correction (after Kumagai and Oba) uses a static permittivity of 14.0 to 17.0 by axis.", "Only the nearest neighbours are listed, so longer bonds may be left out.", "The remaining notes are on the crystal's structure and ground state.", "In a wide-gap oxide of Ti, V, Nb, Ta, Mo or W, the gap in r²SCAN is typically 0 to 15% below the measured edge of absorption, by our tests."], "caution": "Some of these results are doubtful; see the notes after them.", "structure": {"cell": {"a": 8.011, "c": 4.911}, "sites": [["Ca", "3e", 0.4232, 0, 0], ["Al", "3f", 0.7435, 0, 0.5], ["Nb", "1a", 0, 0, 0], ["Si", "2d", "1/3", "2/3", 0.4558], ["O", "2d", "1/3", "2/3", 0.7812], ["O", "6g", 0.0905, 0.2269, 0.7579], ["O", "6g", 0.155, 0.6835, 0.3197]], "relaxed_in": "r²SCAN", "starting_structure": "a calculated one from the Materials Cloud three-dimensional crystals database, as copied in the data set Massive Atomic Diversity"}, "values": {"host_band_gap_eV": 5.59, "stable_charges": null, "transition_levels": [{"charges": "+4/+3", "above_valence_band_eV": null, "below_conduction_band_eV": null}, {"charges": "+3/+2", "above_valence_band_eV": null, "below_conduction_band_eV": null}, {"charges": "+2/0", "above_valence_band_eV": null, "below_conduction_band_eV": null}, {"charges": "0/-1", "above_valence_band_eV": 2.85, "below_conduction_band_eV": 2.75}, {"charges": "-1/-2", "above_valence_band_eV": null, "below_conduction_band_eV": null}, {"charges": "-2/-3", "above_valence_band_eV": null, "below_conduction_band_eV": null}, {"charges": "-3/-4", "above_valence_band_eV": null, "below_conduction_band_eV": null}]}, "ground_state": {"method": "r²SCAN", "program": "our DFT code", "energy_above_hull_meV_per_atom": 17, "magnetic_order": "none"}, "notes_on_the_results": {"notes": ["VASP then ran HSE06 on nine of the defect's structures and on the perfect cell, with the atoms held. Those are the states that were stable in r²SCAN or might become so, and the hybrid hasn't tested any other charge. The valence-band top is the perfect cell's highest level, moved by r²SCAN's step from its k-point to the true top, and the gap of 5.6 eV is HSE06's by our DFT code.", "The study in r²SCAN has these doubts. At a charge of +2, but for the move of the valence-band top to HSE06's, holes are bound hardly more deeply than in the perfect crystal, if at all, and may lie on the host. So that charge isn't counted. Whether a charge more positive than 0 is stable isn't known, since that turns on an energy that this method can't give. The hybrid ran only on its structures, so a level beside a charge of +2 isn't settled here either.", "A hybrid can put a charge's structures and spins in another order than r²SCAN does, and tends to favour bonds between anions. So any other one that r²SCAN had relaxed was to be repeated too, if by r²SCAN's differences of energy it would come within 0.2 eV of being stable in HSE06, or within 0.8 eV where it has more such bonds than r²SCAN's choice. None came so near.", "As the Fermi level rises through the gap, the defect's charge seems to go from +4 to +3, then +2, then 0, then −1, then −2, then −3, then −4. (+4/+3) isn't settled, and came out 0.27 eV above the valence-band top and 5.32 eV below the conduction-band bottom. (+3/+2) isn't settled, and came out 0.77 eV above the valence-band top and 4.82 eV below the conduction-band bottom. (+2/0) isn't settled, and came out 2.02 eV above the valence-band top and 3.57 eV below the conduction-band bottom. It takes more than one electron at once (negative U), and there the charge +1 lies 0.29 eV higher. (0/−1) lies 2.85 eV above the valence-band top and 2.75 eV below the conduction-band bottom.", "At a charge of −4, its 4 nearest O (at first 1.60 to 1.64 Å away) move about 0.4 Å outwards. At a charge of −3, with one unpaired electron and 93% of the atoms' spin on one O, its 4 nearest O (at first 1.60 to 1.64 Å away) move about 0.4 Å outwards. At a charge of −2, one O atom nearby moves 1.2 Å away from the site, and then has 1 Al at 1.76 Å, 1 Nb at 2.18 Å and 2 Ca at 2.34 to 2.54 Å, while 2 other O atoms move 0.6 to 1.1 Å, and two O have formed a bond of 1.50 Å. At a charge of −1, with one unpaired electron and 66% of the atoms' spin on one O, one O atom nearby moves 1.2 Å away from the site, and then has 1 Al at 1.76 Å, 1 Nb at 2.20 Å and 2 Ca at 2.37 to 2.46 Å, while 2 other O atoms move 0.6 to 1.1 Å, and two O have formed a bond of 1.37 Å. At a charge of 0, one O atom nearby moves 1.5 Å, into the empty site, and then has 2 O at 1.47 Å, while one other O atom moves 0.7 Å away from the site.", "At a charge of +4, HSE06 leaves a force of 1.8 eV/Å, net of any in the perfect cell, on an atom, so that state might gain up to some tenths of an eV by relaxing.", "At a charge of −2 or above, the vacancy's holes can bond the anions around it in many ways. So further starting structures brought those anions together, or moved one towards the empty site. The most promising new structures, if any, were also relaxed in r²SCAN, and count where it finds them clearly lower. A still lower one isn't ruled out. That near the valence-band top, and at so high a charge, (+4/+3) may not lie in the gap at all, given the error of the correction for the cell's size.", "The charges −1 and −3 are stable by 0.05 eV at most, which is within this method's error, so they may not all be stable. In such a compound of Nb, HSE06's gap may be too wide as well as too narrow, and the levels' depths err with it.", "Separate calculations, on this crystal or similar ones, suggest that, at a charge of −3 or −4, the vacancy may have a lower structure than this search found, in which an atom of another element has left its own site for the empty one. So the values that this is estimated to change most aren't given, and others may be off by some tenths of an eV. The other values and notes are for the structures that were found, which may persist behind a barrier that wasn't calculated."], "on_the_method": {"known_error": "This sort of defect wasn't checked systematically, but donors' levels deeper than 0.1 eV were 0.3 eV from measured ones on average, and anion vacancies' 0.5 eV."}}, "run_times": {"this_property": ["Our DFT code, r²SCAN single point (23 atoms, 36 k-points): 12 s on 4 vCPUs (AMD EPYC).", "Our DFT code, HSE06 single point with band energies (23 atoms, 36 k-points, bands at 5 k-points): 79 s on 16 vCPUs (AMD EPYC).", "Our DFT code, r²SCAN single point with band energies (23 atoms, 72 k-points, bands at 4 k-points): 16 s on 4 vCPUs (AMD EPYC).", "Our DFT code, r²SCAN DFPT Γ-point phonons, permittivity and Born charges with their ground state (23 atoms, 36 k-points, further k-points of its own for the field's response): 42 s on 16 vCPUs (AMD EPYC).", "pydefect, finite-size charge corrections, 69 runs: 2 to 4 s each on 4 vCPUs (AMD EPYC), summing to 2.7 min.", "Its runs, timed or not, include those on the perfect crystal, and the semilocal search for the defect's structures."]}}